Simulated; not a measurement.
{"formula": "CdZnSe2", "space_group": "Pmn2_1", "property": "point defect", "of": {"defect": "interstitial Se"}, "method": {"name": "r²SCAN+rVV10 supercell at one k-point, searched from several starting structures in PBEsol, corrected for its size, and set against HSE06's band edges", "program": "VASP 6.6.1, with our DFT code for the band edges and the permittivity, and pydefect 0.10.1 for the correction", "known_error": "This sort of defect wasn't checked systematically, but donors' levels deeper than 0.1 eV were 0.4 eV from measured ones on average, and anion vacancies' 0.6 eV; formation energies were 0.5 eV off for Schottky and Frenkel pairs, nearly all in halides, and a like calculation of neutral oxygen vacancies was 0.8 eV off."}, "notes": ["Charges from +2 to −2 were calculated, in a supercell of 48 atoms whose images lie 9.9 Å apart. There, at one mean-value k-point, away from Γ, VASP relaxed 16 defect structures with PBEsol, and then, with r²SCAN+rVV10, the best at each charge that the defect held. A relaxation stops, often at its first step in the second functional, once it is predicted to gain under 4 meV more in the first or 8 meV in the second, and that gain is counted. One that runs out of steps may have up to 50 meV left. The size correction (after Kumagai and Oba) uses a static permittivity of 9.4 to 9.8 by axis.", "The remaining notes are on the crystal's structure and ground state.", "The gap in r²SCAN+rVV10 is typically 20 to 30% too narrow, by our tests."], "caution": "Some of these results are doubtful; see the notes after them.", "values": {"host_band_gap_eV": 1.85, "stable_charges": [1, 0], "transition_levels": [{"charges": "+1/0", "above_valence_band_eV": 0.25, "below_conduction_band_eV": 1.6}], "formation_energy_with_fermi_level_at_valence_band_top_eV": {"+2": 1.39, "+1": 1.14, "0": 1.39, "-1": 4.1, "-2": 5.75}, "formation_energy_with_fermi_level_in_mid_gap_eV": 1.39, "growth_for_these_energies": {"favours_the_defect": "most", "chemical_potentials_from_elements_at_0_K_eV": {"Se": 0.0}, "in_equilibrium_with": ["the phases into which the crystal would decompose, in its place", "elemental Se"]}, "opposite_growth": {"chemical_potentials_from_elements_at_0_K_eV": {"Se": -1.45}, "in_equilibrium_with": ["the phases into which the crystal would decompose, in its place", "elemental Cd", "solid CdSe from the Materials Project"], "adds_to_formation_energy_eV": 1.45}, "unpaired_electrons": {"+1": 1, "0": 0}, "capture_of_a_carrier": {"charge_before": 1, "captures": "electron", "zero_phonon_line_eV": 1.6, "relaxation_energy_eV": 0.23, "mean_phonon_energy_meV": 22, "huang_rhys_factor": 10.4, "classical_barrier_to_nonradiative_capture_eV": 2.03, "emission_peak_if_radiative_eV": 1.37, "emission_width_at_300_K_eV": 0.26}}, "structure": {"cell": {"a": 4.119, "b": 7.26, "c": 6.751}, "sites": [["Cd", "2a", 0, 0.0935, 0], ["Zn", "2a", 0, 0.4228, 0.4973], ["Se", "2a", 0, 0.1042, 0.6106], ["Se", "2a", 0, 0.4351, 0.1325]], "relaxed_in": "r²SCAN+rVV10", "starting_structure": "a calculated one from the Alexandria database"}, "ground_state": {"method": "r²SCAN+rVV10", "program": "our DFT code", "energy_above_hull_meV_per_atom": 17, "magnetic_order": "none"}, "notes_on_the_results": {"notes": ["Aligned by the mean electrostatic potential, HSE06's valence-band top lies 0.29 eV below r²SCAN+rVV10's, and its conduction-band bottom 0.25 eV above r²SCAN+rVV10's, whose gap is 1.31 eV with the supercell's settings. Unless it is said below, a deep level stays put while those edges move, so its depth changes by that edge's shift.", "No negative state was found to be stable in the gap (though the crossing (0/−2) lies only 0.33 eV inside the conduction band).", "At a charge of 0, it has 1 Zn at 2.37 Å, 1 Se at 2.43 Å and 1 Cd at 2.75 Å, and one Se atom has moved 1.2 Å away from it. At a charge of +1, with one unpaired electron and 64% of the atoms' spin on two Se, it has 1 Se at 2.36 Å, 2 Zn at 2.43 to 2.88 Å and 1 Cd at 2.87 Å, and one Se atom has moved 1.2 Å away from it.", "At a charge of +2 it or the atoms near it can rearrange, but the best such structure that was found misses being stable by 0.25 eV where it comes nearest: it has 2 Se at 2.34 to 2.47 Å and 1 Cd at 2.71 Å, and one Cd atom has moved 1.1 Å away from it.", "These energies put the crystal 17 meV per atom above its competing phases of other formulas, which is within the functional's error, so it is taken as level with them, which narrows the chemical potentials' range or fixes them.", "At a charge of +1 the defect can capture an electron from the conduction-band bottom, which frees 1.60 eV. The atoms then move, by 3.2 amu^½ Å in mass-weighted distance, and give 0.23 eV to phonons, so the emission peaks at 1.37 eV. Of that relaxation, 0.09 eV is the correction for the cell's size, mostly for the ions' polarisation beyond it. The motion and its forces are only those within the cell. By the forces that set off that motion, the phonons' mean energy is 22 meV, and so the Huang–Rhys factor is 10. That makes the band 0.17 eV wide at half its height in the cold, and 0.26 eV at 300 K. The two states' parabolas cross 2.0 eV up, which is the classical barrier to capture without light. Any error in HSE06's gap passes into these energies. Stiff modes rule the phonons' mean energy, so the Huang–Rhys factor is a lower bound. In our tests in GaN, this method's emission peaks were 0.15 to 0.9 eV too low.", "The level (+1/0) lies inside r²SCAN's own valence band, and would leave the gap if it moved with that edge to HSE06's. Each charge's spin was chosen at a k-point that splits degenerate levels, and in PBEsol unless another came close there, so a higher one may be the true one. Only its likeliest places were calculated, so a lower one may have been missed. Only the nearest neighbours are listed, so longer bonds may be left out.", "The remaining notes are on the crystal's structure and ground state.", "Another structure of this formula, one built by analogy in space group I-42d, lies 13 meV per atom below the crystal."]}, "run_times": {"this_property": ["Our DFT code, r²SCAN single point, 2 runs (8 atoms): 6 s (54 k-points) and 13 s (180 k-points) on 4 vCPUs (AMD EPYC).", "Our DFT code, r²SCAN single point with band energies, 3 runs (8 atoms): from 7 s (54 k-points, bands at 4 k-points) to 16 s (108 k-points, bands at 4 k-points) on 4 vCPUs (AMD EPYC), summing to 36 s.", "Our DFT code, HSE06 single point (8 atoms, 108 k-points): 83 s on 16 vCPUs (AMD EPYC).", "Our DFT code, r²SCAN DFPT Γ-point phonons, permittivity and Born charges with their ground state (8 atoms, 128 k-points, further k-points of its own for the field's response): 2.5 min on 16 vCPUs (AMD EPYC).", "pydefect, finite-size charge corrections, 16 runs: 2 to 3 s each on 4 vCPUs (AMD EPYC), summing to 33 s.", "Its runs, timed or not, include those on the perfect crystal, and any on an element, but not those behind its hull of competing phases."]}}